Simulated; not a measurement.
{"formula": "VIr", "space_group": "P4/mmm", "property": "magnetocrystalline anisotropy and orbital moments", "method": {"name": "r²SCAN with spin–orbit coupling, in the projected form, by second variation, summed by tetrahedra", "program": "dft", "known_error": "On 20 ferromagnetic metals in our tests, given their measured structures and orders, it had the measured easy direction for 16 and the anisotropy constant within a factor of two for 10, but another order can reverse its sign. r²SCAN has no unique form for spins that can tilt. On 60 random magnets with small cells, in the DFT code but with smearing, older PAW data and coarser k-meshes, the spin–orbit part in its multicollinear form, which we trust less, differed from the projected form's by a median of 21%, and had the other sign for 6. In the projected form, second variation came within 10% of self-consistent runs for 56 of the 58 of those that had both."}, "notes": ["With so heavy an element, second variation can be a third off a self-consistent result.", "The anisotropy is for 0 K, and includes the dipolar energy. We haven't tested the orbital moments against measurements.", "The remaining notes are on the crystal's structure and ground state.", "A real form can lie above another if it is made at high pressure or temperature. DFT can also misrank two forms, as r²SCAN puts rutile above anatase, and hcp Co above bcc.", "r²SCAN can give a metal moments that are too large, or that the real one lacks, and can choose the wrong order."], "caution": "The crystal's structure or ground state is in some doubt; see the notes after the results.", "values": {"anisotropy_constant_MJ_per_m3": 2.04, "anisotropy_energy_meV_per_magnetic_atom": 0.35, "easy_axis": "[1 −1 0]", "hard_axis": "[110]", "direction_is_clear_of_the_k_point_error": true, "orbital_moments_μB": {"spins along [1 −1 0]": {"V": 0.008}, "spins along c": {"V": 0.023}}}, "structure": {"cell": {"a": 2.751, "c": 3.629}, "sites": [["V", "1a", 0, 0, 0], ["Ir", "1d", 0.5, 0.5, 0.5]], "relaxed_in": "r²SCAN", "starting_structure": "a calculated one from the Materials Project"}, "ground_state": {"method": "r²SCAN", "program": "dft", "energy_above_hull_meV_per_atom": 42, "magnetic_order": "antiferromagnetic"}, "notes_on_the_results": {"notes": ["In the calculated order, spins are opposed in half of the V–V pairs at 2.75 Å and in none at 3.63 Å. The real crystal's pattern can be another.", "Spin–orbit coupling is added to the collinear state by second variation. In r²SCAN the spin moments within atomic spheres are V ±0.68 μB.", "The easiest direction is [1 −1 0]. Spins along c cost 0.349 meV per magnetic atom more, and along [110], the hardest, 0.691. The barrier between the first two is K = 2.04 MJ/m³, to within about 0.04 from the k-points and how they are summed. The order has less symmetry than the crystal, and this is for the domain whose spins are reversed by the shortest step along [1 −1 0] and kept by that along [110].", "In meV per magnetic atom, the energy along c less that along [1 −1 0] is made of +0.344 from spin–orbit coupling in second variation with smearing, +0.009 from removing the smearing and −0.004 from the dipolar fields between the atoms (without a sample's shape). Half the change in each element's spin–orbit energy is V +0.021, Ir +0.332. That splits what two elements cause together equally between them, and would add up to the first part if second order were exact.", "Orbital moments are means over a site's atoms, projected on orthogonalised (Löwdin) atomic orbitals, in second variation, and positive where parallel to the atom's spin.", "The dipolar part is summed over the spin density of the run without spin–orbit coupling. It leaves out each atom's field on itself, taking an atom to be all the points that lie nearest to it. With touching spheres as the atoms, it would be −0.003 meV per magnetic atom, in place of −0.004.", "In its projected form, r²SCAN sees the spin density only along the direction that is being tested, so a tilt of the spins away from that direction has no exchange field.", "The finest k-mesh has 13,230 points. The directions' energies are summed on it by tetrahedra, which have no smearing but converge more slowly with the k-mesh. The density, the spin and orbital moments and the elements' shares have a Gaussian smearing of 0.1 eV. The PAW data and the cutoff, of 627 eV, are the defaults of the DFT code.", "The remaining notes are on the crystal's structure and ground state.", "The crystal lies 42 meV per atom above another structure of this formula, a measured one (COD 2310206) in space group Cmmm.", "In its magnetic order, a distortion shifts atoms by up to 0.02 Å, which is averaged out in the structure that is given."]}, "run_times": {"this_property": ["r²SCAN single point (8 atoms, 490 k-points, spin-polarised): 53 s on 4 vCPUs (Intel Xeon).", "NumPy and SciPy, dipolar sum over the spin density: 6 s on 4 vCPUs (Intel Xeon).", "r²SCAN single point with force-theorem magnetic anisotropy, continued from the converged state, 2 runs (8 atoms, 490 k-points, spin-polarised): 14 min (3,920-point k-mesh for the non-self-consistent bands) and 33 min (13,230-point k-mesh for the non-self-consistent bands) on 4 vCPUs (Intel Xeon).", "Together these used 3.2 vCPU-hours."]}}